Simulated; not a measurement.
{"material": "amorphous SiO₂/largely crystalline HfO₂ with an oxide layer of 50% Ge and 50% Nb", "family": "dipole layers between amorphous silica and largely crystalline hafnia", "design": {"dopant": "Nb", "codopant": "Ge", "share": 50}, "added_cations_1e14_per_cm2": {"Ge": 3.63, "Nb": 3.63}, "method": "Learned potentials made this structure. NEP89 quenched the two films, and PET-MAD relaxed them, and then, with every mass set to 25 u, melted the middle of the stack at 5000 K, held it at 3200 K for 4.5 ps, cooled it to 1400 K in 9 ps and then to 100 K, and relaxed it. r²SCAN at 500 eV (PAW, Γ point, dipole correction) then relaxed it for up to 12 steps, towards 0.12 eV/Å. Atoms tagged 0 stayed where the potentials put them, and those tagged 2 moved as one body. The undoped stacks' and crystalline oxides' values were calculated beforehand in the DFT code, with the same PAW files. A threshold shift is the vacuum step of a blank, which is the same stack with a layer of HfO₂, less this stack's.", "check_against_measurements": "This method missed its check: for six elements, differences between mean shifts were 0.32 V off, where 0.25 was allowed and predicting no change gives 0.44. That supports a large change's direction, and not its size. The other quantities are unchecked. No measured shift was compared for Ge. No measured shift was compared for Nb.", "limits": "There is no silicon channel, gate metal or fixed charge, and the layer was put at the interface by hand. The potentials have no explicit long-range electrostatics. PET-MAD's energies favour large dipoles more than r²SCAN's do, so it probably exaggerates differences between layers. The slab's free faces can set its gap. The melt's height is fixed by an assumed volume for each oxide, which the added thickness mostly repeats.", "note": "This is one small glass. Its step scatters from glass to glass by 0.6 to 1.2 V, depending on the layer, so only the mean of many is a prediction. A state's shares are as the DFT code divides it among the atoms, and another division would give other shares.", "zero_of_the_shifts": "The blank only adds HfO₂ to HfO₂, which should shift nothing, yet its vacuum step lies 0.26 ± 0.05 V from that of the stack with no layer, for an unknown cause. So the zero of these shifts is unsure by about that much, and those from the blank were mostly more negative than the measured ones. This layer's mean shift is negative from the blank and positive from the stack with no layer, so the calculation doesn't show which way it moves a threshold.", "threshold_shift_of_all_cells_V": {"mean": -0.135, "standard_error": 0.064, "cells": 125, "mean_from_the_stack_with_no_layer": 0.124}, "r2SCAN": {"vacuum_step_hafnia_less_silica_eV": -1.078, "slab_gap_eV": 2.983, "highest_filled_state_shares": {"O": 0.94, "Si": 0.0, "Hf": 0.05, "Ge": 0.0, "Nb": 0.01}, "lowest_empty_state_shares": {"O": 0.32, "Si": 0.0, "Hf": 0.05, "Ge": 0.02, "Nb": 0.62}, "threshold_shift_V": -0.466, "largest_force_left_eV_per_angstrom": 0.092, "dopants": {"Ge": {"effective_coordination_number": 4.35, "oxygen_bond_angstrom": 1.783, "share_of_its_oxygens_on_Si": 0.31, "share_of_its_oxygens_on_Hf": 0.44}, "Nb": {"effective_coordination_number": 5.0, "oxygen_bond_angstrom": 1.943, "share_of_its_oxygens_on_Si": 0.15, "share_of_its_oxygens_on_Hf": 0.65}}, "Si_O_Si_bridges": 43, "oxygens_on_one_Si": 10, "O_O_bonds": 0}, "structure_from_the_learned_potentials": {"cell_angstrom": [10.5, 10.5, 30.0], "elements": "O Si Si Si O O O Si O O O O O O O Si O O Si Si O O Si O O Si O O Si O Si O Si O Si O O O Si O O O O O Si Si O O O Si O O O O Si O O Si O O O O O Si O Si O Si Si Si O O O O O Hf O Hf O O Hf Hf Hf Hf Hf O O O Hf O O O O Hf O Hf O O O O O O O O O O O O O Hf O Hf Hf O Hf Hf O O O O Hf Hf O O O Hf O O Hf O Hf Hf Hf O O O Hf O O O O Hf O O O Ge O O O O Nb O Nb Ge O O Ge O O O Nb Ge O Nb O O O O O O", "tags": "11101010011010101100010010001110100001111110111101101010100001010011101011112111111121212122222122121222122212212221111121112221112222112212212111111111111111111111111111", "positions_angstrom": [[8.474, 7.164, 13.183], [6.757, 10.322, 10.172], [9.566, 8.205, 12.651], [6.634, 8.382, 7.683], [6.06, 9.714, 11.488], [3.826, 2.789, 8.998], [8.23, 0.23, 10.702], [9.465, 2.589, 8.451], [0.504, 2.255, 7.987], [10.472, 5.614, 15.029], [9.838, 8.05, 11.057], [0.215, 10.23, 7.945], [6.067, 1.988, 15.253], [9.564, 5.928, 6.264], [5.931, 1.187, 9.782], [0.152, 10.073, 6.309], [9.968, 1.404, 12.286], [6.559, 4.698, 11.66], [8.408, 1.641, 6.014], [4.251, 2.934, 7.458], [5.741, 6.997, 7.685], [3.916, 8.523, 11.97], [5.97, 5.375, 7.606], [7.142, 5.053, 6.542], [5.892, 7.003, 10.711], [5.689, 0.572, 6.276], [8.088, 7.968, 7.14], [10.138, 7.206, 8.574], [0.199, 2.017, 10.997], [0.461, 7.986, 13.443], [6.802, 5.676, 10.383], [8.391, 1.663, 7.649], [4.513, 1.887, 10.235], [6.766, 9.087, 9.125], [2.854, 0.858, 6.322], [1.548, 0.157, 5.65], [4.211, 0.313, 5.606], [1.115, 0.944, 10.174], [9.778, 6.758, 10.081], [9.752, 4.359, 12.836], [4.582, 3.026, 11.367], [4.916, 0.198, 13.521], [1.149, 3.254, 11.41], [4.683, 4.481, 7.159], [8.615, 0.518, 12.268], [4.876, 7.17, 11.995], [5.144, 8.577, 16.098], [9.468, 2.522, 10.051], [3.076, 2.492, 6.397], [5.037, 4.344, 12.134], [0.274, 5.613, 10.646], [6.43, 4.784, 9.042], [8.296, 6.147, 10.142], [9.149, 4.119, 8.055], [9.404, 4.494, 14.425], [2.651, 0.53, 7.932], [4.138, 5.696, 11.933], [9.586, 7.378, 7.041], [9.504, 0.503, 5.616], [8.792, 3.213, 5.615], [6.974, 1.133, 5.426], [3.822, 0.607, 11.054], [6.045, 9.573, 6.77], [4.58, 10.035, 12.044], [5.433, 1.809, 7.313], [8.686, 4.574, 6.561], [0.265, 0.92, 16.536], [6.312, 0.736, 14.219], [0.574, 4.676, 11.928], [1.196, 0.878, 8.566], [4.992, 3.962, 13.698], [10.424, 8.464, 6.143], [8.501, 2.504, 20.851], [7.738, 9.888, 18.496], [8.547, 5.024, 20.79], [8.896, 6.532, 19.453], [10.121, 1.269, 22.759], [3.25, 3.846, 20.388], [10.204, 0.485, 19.09], [8.335, 7.812, 20.824], [3.186, 0.336, 20.67], [10.187, 3.764, 20.419], [10.318, 9.415, 20.528], [4.085, 9.575, 18.014], [6.621, 5.048, 24.148], [1.447, 2.916, 20.863], [4.872, 9.0, 24.512], [1.302, 0.092, 21.055], [4.872, 7.632, 23.042], [3.203, 4.95, 15.976], [3.117, 3.798, 22.562], [6.621, 6.516, 22.753], [10.124, 3.797, 22.565], [10.12, 5.046, 24.151], [3.119, 1.268, 22.757], [6.918, 3.971, 20.296], [4.868, 3.751, 24.512], [1.374, 8.997, 24.514], [7.051, 10.11, 15.16], [10.12, 6.516, 22.758], [3.396, 2.307, 15.669], [1.373, 3.75, 24.524], [1.37, 0.939, 24.574], [8.371, 0.943, 24.573], [0.192, 5.52, 19.675], [8.367, 6.195, 24.571], [6.628, 3.795, 22.565], [4.872, 0.941, 24.566], [4.348, 2.222, 20.895], [4.872, 2.382, 23.041], [6.628, 9.045, 22.559], [2.169, 1.251, 16.925], [1.37, 7.631, 23.039], [1.37, 6.193, 24.572], [8.372, 7.634, 23.04], [5.011, 6.503, 19.366], [6.985, 5.724, 18.987], [7.793, 7.711, 16.281], [2.931, 3.728, 18.422], [1.048, 3.228, 16.763], [10.121, 10.294, 24.145], [1.68, 7.202, 19.177], [1.268, 6.147, 17.441], [8.33, 10.428, 20.772], [3.123, 6.517, 22.757], [6.623, 10.297, 24.144], [10.123, 9.046, 22.558], [5.272, 7.643, 20.895], [6.656, 9.181, 20.367], [1.078, 7.805, 21.0], [1.37, 2.384, 23.048], [8.373, 2.386, 23.046], [3.12, 10.293, 24.144], [8.376, 3.751, 24.523], [8.19, 1.508, 17.099], [5.123, 4.742, 20.445], [3.12, 5.046, 24.149], [6.625, 1.268, 22.754], [2.824, 9.947, 16.552], [4.873, 6.194, 24.574], [8.374, 9.0, 24.515], [7.17, 6.746, 14.575], [3.12, 9.045, 22.557], [6.795, 2.359, 19.004], [5.606, 7.256, 13.441], [1.974, 4.613, 17.247], [5.647, 3.554, 17.084], [3.038, 0.891, 18.707], [9.44, 3.095, 15.224], [3.054, 5.929, 19.938], [4.087, 7.015, 15.887], [5.599, 0.414, 17.342], [8.546, 1.155, 19.262], [6.442, 1.976, 17.2], [9.013, 9.662, 13.011], [5.052, 10.238, 20.074], [9.862, 2.4, 16.77], [9.587, 2.969, 18.554], [5.489, 5.83, 15.668], [10.199, 8.044, 18.904], [4.623, 3.642, 15.494], [1.152, 6.544, 14.099], [5.924, 8.3, 18.487], [6.932, 9.242, 16.858], [3.719, 7.158, 17.739], [1.659, 5.402, 12.882], [2.599, 7.236, 14.782], [2.834, 8.913, 19.418], [7.38, 1.198, 13.079], [7.88, 4.958, 14.65]]}, "structure_after_r2SCAN": {"cell_angstrom": [10.5, 10.5, 30.0], "elements": "O Si Si Si O O O Si O O O O O O O Si O O Si Si O O Si O O Si O O Si O Si O Si O Si O O O Si O O O O O Si Si O O O Si O O O O Si O O Si O O O O O Si O Si O Si Si Si O O O O O Hf O Hf O O Hf Hf Hf Hf Hf O O O Hf O O O O Hf O Hf O O O O O O O O O O O O O Hf O Hf Hf O Hf Hf O O O O Hf Hf O O O Hf O O Hf O Hf Hf Hf O O O Hf O O O O Hf O O O Ge O O O O Nb O Nb Ge O O Ge O O O Nb Ge O Nb O O O O O O", "tags": "11101010011010101100010010001110100001111110111101101010100001010011101011112111111121212122222122121222122212212221111121112221112222112212212111111111111111111111111111", "positions_angstrom": [[8.39, 7.07, 13.132], [6.728, 10.302, 10.183], [9.52, 8.116, 12.687], [6.634, 8.382, 7.683], [6.007, 9.676, 11.475], [3.826, 2.789, 8.998], [8.198, 0.195, 10.721], [9.465, 2.589, 8.451], [0.504, 2.255, 7.987], [10.375, 5.42, 15.045], [9.914, 7.955, 11.118], [0.215, 10.23, 7.945], [6.056, 1.857, 15.289], [9.564, 5.928, 6.264], [5.91, 1.16, 9.774], [0.152, 10.073, 6.309], [9.957, 1.32, 12.286], [6.531, 4.727, 11.676], [8.408, 1.641, 6.014], [4.251, 2.934, 7.458], [5.741, 6.997, 7.685], [3.854, 8.495, 11.988], [5.97, 5.375, 7.606], [7.142, 5.053, 6.542], [5.762, 6.977, 10.709], [5.689, 0.572, 6.276], [8.088, 7.968, 7.14], [10.138, 7.206, 8.574], [0.178, 1.958, 11.004], [0.327, 7.91, 13.615], [6.74, 5.701, 10.384], [8.391, 1.663, 7.649], [4.499, 1.865, 10.231], [6.766, 9.087, 9.125], [2.854, 0.858, 6.322], [1.548, 0.157, 5.65], [4.211, 0.313, 5.606], [1.11, 0.911, 10.172], [9.734, 6.732, 10.07], [9.676, 4.208, 12.831], [4.605, 3.001, 11.353], [4.885, 0.144, 13.519], [1.118, 3.203, 11.421], [4.683, 4.481, 7.159], [8.594, 0.449, 12.286], [4.778, 7.123, 12.02], [5.05, 8.434, 16.133], [9.459, 2.478, 10.049], [3.076, 2.492, 6.397], [5.019, 4.308, 12.156], [0.102, 5.47, 10.593], [6.43, 4.784, 9.042], [8.191, 6.287, 10.106], [9.149, 4.119, 8.055], [9.311, 4.307, 14.419], [2.651, 0.53, 7.932], [4.069, 5.631, 11.978], [9.586, 7.378, 7.041], [9.504, 0.503, 5.616], [8.792, 3.213, 5.615], [6.974, 1.133, 5.426], [3.797, 0.591, 11.051], [6.045, 9.573, 6.77], [4.532, 10.0, 12.043], [5.433, 1.809, 7.313], [8.686, 4.574, 6.561], [0.257, 0.76, 16.617], [6.29, 0.619, 14.237], [0.464, 4.602, 11.908], [1.196, 0.878, 8.566], [4.971, 3.865, 13.704], [10.424, 8.464, 6.143], [8.454, 2.254, 20.859], [7.683, 9.669, 18.498], [8.491, 4.769, 20.807], [8.839, 6.274, 19.476], [10.051, 1.009, 22.772], [3.179, 3.565, 20.378], [10.162, 0.256, 19.141], [8.275, 7.562, 20.842], [3.11, 0.062, 20.731], [10.133, 3.513, 20.426], [10.236, 9.159, 20.55], [3.999, 9.422, 18.032], [6.551, 4.788, 24.16], [1.383, 2.657, 20.896], [4.802, 8.74, 24.525], [1.227, -0.183, 21.102], [4.803, 7.372, 23.054], [3.214, 4.795, 16.075], [3.047, 3.537, 22.575], [6.551, 6.255, 22.766], [10.054, 3.537, 22.578], [10.051, 4.786, 24.163], [3.049, 1.008, 22.769], [6.852, 3.731, 20.325], [4.798, 3.49, 24.525], [1.304, 8.736, 24.526], [6.971, 9.952, 15.159], [10.05, 6.256, 22.77], [3.392, 2.198, 15.709], [1.303, 3.49, 24.537], [1.3, 0.679, 24.587], [8.301, 0.683, 24.586], [0.136, 5.27, 19.69], [8.297, 5.934, 24.584], [6.558, 3.535, 22.577], [4.802, 0.681, 24.579], [4.294, 1.98, 20.92], [4.802, 2.122, 23.054], [6.558, 8.785, 22.571], [2.14, 1.211, 17.038], [1.3, 7.371, 23.052], [1.3, 5.933, 24.584], [8.302, 7.373, 23.052], [4.957, 6.27, 19.353], [6.929, 5.496, 19.012], [7.722, 7.555, 16.237], [2.67, 3.339, 18.401], [0.95, 3.115, 16.555], [10.051, 10.033, 24.158], [1.612, 6.958, 19.196], [1.184, 5.945, 17.449], [8.255, 10.186, 20.786], [3.053, 6.257, 22.77], [6.553, 10.036, 24.156], [10.053, 8.786, 22.57], [5.202, 7.372, 20.901], [6.592, 8.935, 20.374], [1.017, 7.54, 21.016], [1.3, 2.124, 23.061], [8.303, 2.126, 23.059], [3.05, 10.033, 24.156], [8.306, 3.491, 24.536], [8.148, 1.303, 17.111], [5.043, 4.478, 20.401], [3.05, 4.785, 24.161], [6.555, 1.007, 22.767], [2.8, 9.931, 16.575], [4.803, 5.933, 24.587], [8.304, 8.74, 24.528], [7.108, 6.607, 14.535], [3.05, 8.785, 22.57], [6.758, 2.146, 19.023], [5.51, 7.183, 13.468], [1.877, 4.412, 17.222], [5.627, 3.392, 17.127], [2.991, 0.681, 18.802], [9.276, 2.906, 15.22], [2.987, 5.622, 19.864], [4.028, 6.835, 15.903], [5.557, 0.241, 17.38], [8.502, 0.91, 19.268], [6.405, 1.798, 17.224], [8.963, 9.577, 13.006], [4.981, 9.975, 20.125], [9.805, 2.213, 16.745], [9.577, 2.746, 18.545], [5.461, 5.684, 15.674], [10.127, 7.802, 18.926], [4.63, 3.506, 15.514], [1.017, 6.426, 14.157], [5.869, 8.077, 18.498], [6.842, 9.06, 16.859], [3.657, 6.964, 17.739], [1.511, 5.42, 12.824], [2.489, 7.034, 14.863], [2.744, 8.675, 19.406], [7.364, 1.111, 13.115], [7.798, 4.818, 14.603]]}, "run_times": ["melt and quench of 2 cells with the learned potential PET-MAD, 64 runs (170 atoms): 2,487 to 5,472 s each on 4 vCPUs (AMD EPYC, Intel Xeon).", "r²SCAN relaxation, 128 runs (170 atoms): 121 to 1,749 s each on 16 vCPUs (AMD EPYC, Intel Xeon).", "HSE06 single point, 4 runs (170 atoms): 461 to 986 s each on 16 vCPUs (AMD EPYC, Intel Xeon)."]}